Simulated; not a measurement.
{"formula": "CaTe2O5", "space_group": "P2_1/c", "property": "Seebeck coefficient against doping and temperature", "of": {"carriers": "holes"}, "method": {"name": "Boltzmann equation at a constant relaxation time, on r²SCAN's bands with spin–orbit coupling", "program": "The DFT code and BoltzTraP2 26.3.1", "known_error": "In our only tests with gaps over 1 eV in r²SCAN, on three oxides and TiCoSb, whose gaps reach 2.2 eV, it fell short of all 14 measured coefficients, typically by a third. Our checks add no k-points between the lines that a note describes, so a value can occasionally be off by several times what they show, above all where many bands cross near an edge, as in a supercell."}, "notes": ["Each mass is that of one parabolic band with as many holes and the same conductivity or Seebeck coefficient.", "The values without an axis are for grains of all orientations side by side. In so low a symmetry the axes are the conductivity's principal ones, which are found anew at each doping and temperature.", "While one sign of carrier conducts, the coefficient depends on how the relaxation time changes with energy, and not on its length. The second set of values has scattering in proportion to the density of states, which in doped crystals missed measurements by more, nearly always falling short, and sometimes had the wrong sign.", "Doping only moves the Fermi level in the static crystal's bands, which is crude at 10²¹ per cm³. Phonon drag and polarons are left out, and whether the crystal can be so doped or so heated isn't calculated.", "The remaining notes are on the crystal's structure and ground state.", "The gap in r²SCAN is typically 20 to 30% too narrow, by our tests."], "caution": "Some of these results are doubtful; see the notes after them.", "values": {"net_doping_per_cm3": [1e+18, 1e+19, 1e+20, 1e+21], "seebeck_coefficient_microvolt_per_K": {"300 K": [690, 492, 295, 109], "600 K": [762, 563, 365, 170], "900 K": [803, 604, 406, 210]}, "seebeck_coefficient_with_scattering_by_density_of_states_microvolt_per_K": {"300 K": [636, 438, 242, 65], "600 K": [723, 525, 327, 137], "900 K": [776, 578, 380, 188]}, "seebeck_coefficient_by_axis_microvolt_per_K": {"best conducting": {"300 K": [674, 475, 278, 115], "600 K": [769, 571, 374, 178], "900 K": [806, 607, 409, 211]}, "second": {"300 K": [712, 513, 316, 94], "600 K": [744, 546, 347, 149], "900 K": [794, 595, 397, 204]}, "third": {"300 K": [691, 493, 297, 121], "600 K": [773, 575, 377, 184], "900 K": [809, 610, 412, 215]}}, "conductivity_over_relaxation_time_1e18_per_ohm_m_s": {"300 K": [0.0055, 0.055, 0.53, 4.0], "600 K": [0.0031, 0.031, 0.3, 2.6], "900 K": [0.0022, 0.021, 0.21, 1.9]}, "conductivity_over_relaxation_time_by_axis_1e18_per_ohm_m_s": {"best conducting": {"300 K": [0.0068, 0.068, 0.65, 4.5], "600 K": [0.0035, 0.035, 0.34, 3.0], "900 K": [0.0025, 0.025, 0.25, 2.2]}, "second": {"300 K": [0.0053, 0.053, 0.52, 4.4], "600 K": [0.0032, 0.032, 0.32, 2.5], "900 K": [0.0021, 0.021, 0.21, 1.8]}, "third": {"300 K": [0.0043, 0.043, 0.42, 3.1], "600 K": [0.0026, 0.026, 0.26, 2.2], "900 K": [0.0019, 0.019, 0.19, 1.7]}}, "fermi_level_below_the_valence_band_top_eV": {"300 K": [-0.15, -0.09, -0.03, 0.04], "600 K": [-0.37, -0.25, -0.13, 0.0], "900 K": [-0.6, -0.42, -0.24, -0.05]}, "conductivity_mass_in_electron_masses": {"300 K": [5.1, 5.2, 5.3, 7.0], "600 K": [9.1, 9.1, 9.2, 11], "900 K": [13, 13, 13, 15]}, "seebeck_mass_in_electron_masses": {"300 K": [4.6, 4.6, 4.6, 4.0], "600 K": [4.0, 4.0, 4.0, 3.7], "900 K": [3.7, 3.7, 3.6, 3.5]}, "highest_power_factor_over_relaxation_time_1e10_W_per_m_K2_s": {"300 K": 6.3, "600 K": 7.7, "900 K": 8.4}, "doping_at_that_power_factor_per_cm3": {"300 K": 4e+20, "600 K": 8e+20, "900 K": 1e+21}, "seebeck_coefficient_at_that_power_factor_microvolt_per_K": {"300 K": 181, "600 K": 193, "900 K": 210}, "gap_of_these_bands_eV": 3.88}, "structure": {"cell": {"a": 9.469, "b": 5.735, "c": 11.093, "beta": 114.76}, "sites": [["Ca", "4e", 0.0221, 0.2012, 0.1396], ["Te", "4e", 0.2612, 0.6809, 0.2215], ["Te", "4e", 0.3492, 0.143, 0.4901], ["O", "4e", 0.1171, 0.6428, 0.5866], ["O", "4e", 0.1391, 0.511, 0.2855], ["O", "4e", 0.2043, 0.522, 0.8453], ["O", "4e", 0.2253, 0.0883, 0.5977], ["O", "4e", 0.4779, 0.6066, 0.0909]], "relaxed_in": "r²SCAN", "starting_structure": "a measured one from the Crystallography Open Database"}, "ground_state": {"method": "r²SCAN", "program": "dft", "energy_above_hull_meV_per_atom": 0, "magnetic_order": "none"}, "notes_on_the_results": {"notes": ["The holes are so heavy that they may hop rather than move in bands, which the calculation assumes.", "The bands have a gap of 3.88 eV, against a gap of 3.89 eV without spin–orbit coupling.", "Within 0.3 eV of their top, the valence bands have maxima at a point near k = (0.5, 0.28, 0) (2 valleys), at the zone-boundary point k = (0.5, 0, −0.5) (one valley, 0.08 eV lower), at the zone-boundary point k = (0, 0.5, 0) (one valley, shared by 2 bands, 0.19 eV lower) and at the zone-boundary point k = (0, 0, 0.5) (one valley, shared by 2 bands, 0.19 eV lower). Here k is in the reciprocal axes of the conventional cell. Valleys with a barrier of under 15 meV between them count as one. Where two bands cross, the interpolation can make the crossing look like a valley.", "The sums count the calculated bands' states within 1.2 eV of the band edges, with BoltzTraP2's limit on the Fermi function's argument (fd._FD_XMAX) set to 60. For the second set, our script finds the mean squared velocity at each energy in bins of 0.005 meV, on up to eight randomly shifted k-meshes.", "BoltzTraP2 interpolated the bands from 524 k-points that symmetry leaves distinct, and misses further points near the edges by about 1 meV. The crystal's lattice planes lie up to 10.1 Å apart, so each k-point near a band edge was put on a line of 16 across the zone, at right angles to those planes. As a check, the sums were repeated with lines of half as many, and with a Fourier series that is smoother from one line to the next, each time with other random shifts. That changes the given tables of Seebeck coefficients and conductivities by 4% or less, with a coefficient's size taken as at least 86 μV/K and at most 500.", "The highest power factor is sought among the dopings of 10¹⁷ to 10²¹ per cm³ that give the coefficient the carriers' own sign, and leave the Fermi level within 0.5 eV of the gap. At 900 K it is still rising at one of those limits."]}, "run_times": {"this_property": ["r²SCAN+SOC single point with band energies, 2 runs (32 atoms, 16 k-points): 45 s (bands at 28 k-points) and 1.9 min (bands at 91 k-points) on 16 vCPUs (AMD EPYC).", "r²SCAN+SOC single point with band energies, 4 runs (32 atoms, 16 k-points): from 3.7 min (bands at 113 k-points) to 11 min (bands at 112 k-points) on 16 vCPUs (Intel Xeon), summing to 28 min.", "BoltzTraP2, band interpolation and Boltzmann transport, 3 runs (32 atoms, 28 bands): from 21 s (524 irreducible k-points) to 27 s (268 irreducible k-points) on 4 vCPUs (AMD EPYC), summing to 71 s.", "BoltzTraP2, band interpolation and search for valleys (32 atoms, 28 bands, 79 irreducible k-points): 2 s on 4 vCPUs (AMD EPYC).", "Together these used 8.3 vCPU-hours."]}}